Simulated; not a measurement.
{"formula": "Ti2Ta5Nb5", "space_group": "C2/m", "property": "relaxed structure and formation energy", "method": {"name": "r²SCAN", "program": "dft", "known_error": "On alloys and other crystals with few anions or none in our tests, it missed measured formation enthalpies by 0.05 eV per atom and volumes by 1.5% on average. Its competing phases and elements may have used any of our builds. Put on one zero, their energies agreed within 0.13 meV per atom in nine of ten, but about one magnetic run in fifty ended in another state."}, "notes": ["A learned potential took the relaxation's first steps, and DFT finished it. No distortion of lower symmetry was looked for, except any that an order of spins or orbitals brings, so the crystal may be unstable against one.", "The values with spin–orbit coupling rest on a further run, with no atom moved and the spins started along c. All the others leave it out.", "The hull is built from a list of measured and predicted phases of these elements, in the same method. Most of those were relaxed by a learned potential and then loosely by DFT, which in a few left the potential's cell as it was.", "In our tests the cohesive energies of 22 transition metals missed by 0.4 eV per atom on average, and a compound carries its elements' errors in proportion.", "The states at the Fermi level are averaged over about 0.1 eV.", "A label such as Ta1 counts that element's sites, in the structure's order.", "The formation energy is relative to ω-Ti (lower in r²SCAN than its usual form), bcc Ta and bcc Nb.", "Our list of phases has no other structure of this formula, so none was compared."], "caution": "Some of these results are doubtful; see the notes after them.", "structure": {"cell": {"a": 14.018, "b": 4.663, "c": 8.062, "beta": 125.42}, "sites": [["Ti", "4i", 0.3319, 0, 0.9931], ["Ta", "2a", 0, 0, 0], ["Ta", "4i", 0.0796, 0, 0.7421], ["Ta", "4i", 0.1726, 0, 0.5046], ["Nb", "2d", 0, 0.5, 0.5], ["Nb", "4i", 0.2523, 0, 0.2468], ["Nb", "4i", 0.4202, 0, 0.7478]], "relaxed_in": "r²SCAN", "before_relaxation": {"source": "a calculated one from the Alexandria database", "space_group": "C2/m", "cell": {"a": 13.989, "b": 4.676, "c": 8.089, "beta": 125.13}, "sites": [["Ti", "4i", 0.3321, 0, 0.9938], ["Ta", "2a", 0, 0, 0], ["Ta", "4i", 0.0799, 0, 0.7433], ["Ta", "4i", 0.1724, 0, 0.5052], ["Nb", "2d", 0, 0.5, 0.5], ["Nb", "4i", 0.2521, 0, 0.2464], ["Nb", "4i", 0.4199, 0, 0.7486]]}}, "values": {"formation_energy_eV_per_atom": 0.031, "energy_above_hull_meV_per_atom": 36, "cohesive_energy_eV_per_atom": 6.75, "band_gap_eV": 0.0, "states_at_fermi_level_per_eV_per_atom": 1.42, "unenhanced_sommerfeld_coefficient_mJ_per_K2_per_mol_of_atoms": 3.35, "density_g_per_cm3": 11.33, "volume_Å3_per_atom": 17.9, "magnetic_order": "antiferromagnetic", "kind_of_order_is_decided_in_this_method": true, "net_moment_μB_per_formula_unit": 0.0, "formation_energy_with_spin_orbit_eV_per_atom": 0.027, "band_gap_with_spin_orbit_eV": 0.0, "states_at_fermi_level_with_spin_orbit_per_eV_per_atom": 1.42, "dimensions_of_bonding": 3, "is_polar": false, "nearest_neighbours_Å": {"Nb–Nb": 2.8, "Ta–Nb": 2.82, "Ti–Nb": 2.82}, "neighbours": {"Ti": "6 Nb (5 at 2.82 to 2.88 and 1 at 3.33 Å), 6 Ta at 2.88 to 3.29 Å and 2 Ti at 3.32 Å", "Ta1": "6 Nb (4 at 2.86 and 2 at 2.88 Å), 4 Ta (2 at 2.87 and 2 at 3.32 Å) and 4 Ti at 3.29 Å", "Ta2": "7 Nb (2 at 2.82 and 5 at 3.25 to 3.32 Å), 4 Ta (2 at 2.87, 1 at 2.88 and 1 at 3.18 Å) and 3 Ti (1 at 2.88 and 2 at 2.91 Å)", "Ta3": "8 Nb (6 at 2.83 to 2.87 and 2 at 3.34 Å), 5 Ta at 2.87 to 3.32 Å and 1 Ti at 3.21 Å", "Nb1": "4 Nb (2 at 2.80 and 2 at 2.83 Å), 8 Ta (4 at 2.82 and 4 at 3.34 Å) and 2 Ti at 3.33 Å", "Nb2": "3 Ti (2 at 2.82 and 1 at 2.84 Å), 4 Nb (1 at 2.83, 1 at 3.29 and 2 at 3.38 Å) and 7 Ta (4 at 2.85 to 2.88 and 3 at 3.28 to 3.32 Å)", "Nb3": "5 Nb (1 at 2.80 and 4 at 3.29 to 3.38 Å), 7 Ta (1 at 2.83, 4 at 2.86 and 2 at 3.25 Å) and 2 Ti at 2.83 and 2.88 Å"}, "lowest_mixture_of_other_formulas": [{"formula": "Ta2Nb3", "space_group": "C2/m", "share_of_atoms": 0.694, "formation_energy_eV_per_atom": -0.005, "structure_is_by_analogy": true}, {"formula": "Ti", "share_of_atoms": 0.167}, {"formula": "Ta", "space_group": "P-42_1m", "share_of_atoms": 0.139, "formation_energy_eV_per_atom": -0.01, "lies_below_the_elements_reference": true, "structure_is_from": "the Materials Project"}], "energy_above_that_mixture_meV_per_atom": 36}, "notes_on_the_results": {"notes": ["The relaxed crystal is itself among the listed phases, one from Alexandria.", "DFT often gives a metal weak moments that the real one lacks, so this one's may not be real."]}, "run_times": {"relaxation_and_ground_state": ["The learned potential PET-MAD, first guess at the structure, which DFT may not use (12 atoms): 11 s on 4 vCPUs (Intel Xeon).", "r²SCAN single point, 20 runs: from 15 s (12 atoms, 144 k-points, light settings) to 3.5 min (24 atoms, 216 k-points, spin-polarised) on 4 vCPUs, summing to 24 min.", "r²SCAN relaxation (12 atoms, 192 k-points, spin-polarised, 9 steps): 7 s on one H100 GPU.", "r²SCAN relaxation, 3 runs (12 atoms): from 22 s (192 k-points, 6 steps) to 3.7 min (192 k-points, spin-polarised, 9 steps) on 4 vCPUs, summing to 7.3 min.", "r²SCAN relaxation (24 atoms, 216 k-points, spin-polarised, 6 steps): 76 s on 16 vCPUs (AMD EPYC).", "r²SCAN single point with band energies (24 atoms, 216 k-points, bands at 158 k-points, spin-polarised): 82 s on 16 vCPUs (AMD EPYC).", "r²SCAN single point with density of states (24 atoms, 70 k-points, 560-point k-mesh for the density of states, spin-polarised): 67 s on 16 vCPUs (AMD EPYC).", "r²SCAN+SOC single point with density of states (24 atoms, 70 k-points, 560-point k-mesh for the density of states): 24 min on 16 vCPUs (AMD EPYC).", "Together these used 9.4 vCPU-hours and 7 s of an H100."]}}